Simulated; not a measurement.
{"formula": "YCuZnAs2", "space_group": "P3m1", "property": "effective masses", "method": {"name": "r²SCAN without spin–orbit coupling or phonons, as the bare bands' conductivity masses, averaged over each edge's carriers at 300 K", "program": "The DFT code and BoltzTraP2 26.3.1"}, "notes": ["A carrier's mass is the harmonic mean over directions.", "The distance to the next band is the least at one k-point, among the states within 0.1 eV of the edge.", "Spin–orbit coupling splits a degenerate valence top, and can make the holes' density-of-states mass lighter."], "caution": "Some of these results are doubtful; see the notes after them.", "values": {"electron_mass_mₑ": 0.41, "electron_masses_by_direction_mₑ": {"in the ab plane": 0.43, "along c": 0.39}, "electron_density_of_states_mass_mₑ": 1.2, "effective_density_of_conduction_states_at_300_K_per_cm3": 3.2e+19, "conduction_bottom_at": "L", "distance_to_the_next_conduction_band_eV": 1.37, "hole_mass_mₑ": 0.21, "hole_masses_by_direction_mₑ": {"in the ab plane": 0.16, "along c": 0.48}, "hole_density_of_states_mass_mₑ": 0.42, "effective_density_of_valence_states_at_300_K_per_cm3": 6.9e+18, "valence_top_at": "Γ", "distance_to_the_next_valence_band_eV": 0.0}, "structure": {"cell": {"a": 4.092, "c": 6.717}, "sites": [["Y", "1a", 0, 0, 0], ["Cu", "1b", "1/3", "2/3", 0.3427], ["Zn", "1c", "2/3", "1/3", 0.6059], ["As", "1b", "1/3", "2/3", 0.731], ["As", "1c", "2/3", "1/3", 0.2377]], "relaxed_in": "r²SCAN", "starting_structure": "a calculated one from the Materials Project"}, "ground_state": {"method": "r²SCAN", "program": "dft", "energy_above_hull_meV_per_atom": 9, "magnetic_order": "none"}, "notes_on_the_results": {"notes": ["Two bands meet at the valence top.", "The gap of these bands, 0.20 eV, is well under HSE06's with spin–orbit coupling, 0.39, so a light band's mass is probably too light.", "The remaining notes are on the crystal's structure and ground state.", "In r²SCAN, a gap as narrow as this crystal's is often half the real one, or less."], "on_the_method": {"known_error": "These bands' gap is far from HSE06's, which our tests don't cover, and a light band's mass can then be off by a factor of two or more."}}, "run_times": {"this_property": ["r²SCAN single point with band energies, 5 runs (5 atoms, 288 k-points): from 13 s (bands at 72 k-points) to 27 s (bands at 263 k-points) on 4 vCPUs (AMD EPYC), summing to 92 s.", "BoltzTraP2, band interpolation and Boltzmann transport (5 atoms, 4 bands, 544 irreducible k-points): 13 s on 4 vCPUs (AMD EPYC).", "Together these used 7.0 vCPU-minutes."]}}